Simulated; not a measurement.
{"material": "amorphous TiO₂ on GaSb", "family": "amorphous insulators on silicon, germanium and other cubic channels", "design": {"channel": "GaSb", "host": "Ti", "guest": null, "share": 0.5, "nitrogen": 0}, "what": "one periodic stack of amorphous TiO₂ and GaSb(001), with two interfaces", "formula": "Ga48Ti52O116Sb40", "method": "A stack is periodic, with two abrupt interfaces on GaSb(001), and has no native oxide, interlayer, hydrogen or fixed charge. Both of the channel's faces end in Ga. The insulator has just enough extra anions to take the electrons of the faces' cut bonds. The insulator was melted and quenched between the faces by the learned potential PET-MAD, with every mass set to 25 u, under restraints that keep the channel whole, its back bonds free of anions, the anions apart and the film unpolarised. Then r²SCAN relaxed it for up to about eight steps at one k-point, with the channel's inner planes held, and lined up the two sides by the potentials at their atoms. The insulator's edges are medians over 6 cells of the glass alone, which PET-MAD quenched and r²SCAN relaxed. They are from PBE0 with 1/ε∞ of exact exchange, in one snapshot of PET-MAD's zero-point and 300 K vibrations. The channel's edges are HSE06's at r²SCAN's lattice, with the valence edge raised as spin–orbit coupling raises r²SCAN's. The code is our DFT code, but for the channel's lattice and spin–orbit shift and the glass's ε∞, which are VASP's.", "check_against_measurements": {"summary": "This method failed its check, against internal photoemission from one group on 12 channels and photoemission from seven groups on silicon. Between channels, a change in the insulator's conduction edge over the channel's valence edge was 0.68 eV off (root mean square), where 0.5 was allowed and predicting no change gives 0.70. A change of insulator was 0.69 eV off for electrons, against 0.64, and 0.87 for holes, against 0.92. Without silica, both were about twice as far off as predicting no change. Against internal photoemission, the conduction edges of insulators other than silica lay 0.5 eV too low on silicon, on average, and 0.5 eV too high on germanium. Barriers for holes were 0.7 eV too high on average, and Al₂O₃'s and HfO₂'s on silicon 0.9 to 2.3 eV too high. Nine of the alloy channels weren't compared, SiGe among them. The channel's gap, which the barrier for electrons subtracts, is unchecked, as are the density, the permittivity and the bonds.", "properties": {}}, "caveats": ["The potential feels no long-range field, and it sets where the ions near the interface end up, and so the interface's dipole. Melting eight pairs again in r²SCAN moved their mean barriers by up to 0.7 eV, and the standard errors leave that out.", "A stack has a gap if r²SCAN gives it over 0.3 eV at its one k-point. The others are averaged in, and the mean is unsound if they are the majority.", "By our own rule, a cell is partly crystallised if its cations' strongest Bragg peak is over half a perfect crystal's. Glassy ones have 0.15 to 0.4 of it, and some lie between.", "The hybrid's gaps of these glasses can miss those of real films by about 2 eV either way. Silica's is 9.9 eV against a measured 8.9 (Afanas'ev and Stesmans, 2000)."], "this_stack": {"electron_barrier_ev": 0.771, "hole_barrier_ev": 3.373, "r2scan_gap_at_one_k_point_ev": 0.873}, "mean_of_all_stacks": {"electron_barrier_ev": 0.767, "hole_barrier_ev": 3.377, "percent_with_a_gap": 100.0}, "partly_crystallised": false, "strongest_bragg_peak_of_the_cations": 0.187, "mean_atom_of_the_channel_faces": {"bonds_to_insulator_anions": 1.938, "bonds_to_insulator_cations": 0.125, "bonds_along_the_face": 0.0, "share_with_under_four_bonds": 0.062}, "largest_force_left_ev_angstrom": 0.108, "quench_ps": 15.0, "structure_from_learned_potential": {"lattice_angstrom": [[12.272, 0.0, 0.0], [0.0, 12.272, 0.0], [0.0, 0.0, 33.478]], "sites_fractional": [["Ga", 0.9733, 0.9797, 0.4543], ["Ga", 0.2694, 0.2819, 0.4508], ["Ga", 0.976, 0.4811, 0.4578], ["Ga", 0.2077, 0.7177, 0.4624], ["Ga", 0.5035, 0.0057, 0.4678], ["Ga", 0.7673, 0.2669, 0.4597], ["Ga", 0.4747, 0.4737, 0.4604], ["Ga", 0.7911, 0.7831, 0.4598], ["Sb", 0.1197, 0.3808, 0.4099], ["Sb", 0.377, 0.1204, 0.4151], ["Sb", 0.1235, 0.8699, 0.4139], ["Sb", 0.3636, 0.6179, 0.4154], ["Sb", 0.6227, 0.374, 0.4148], ["Sb", 0.8641, 0.1223, 0.4116], ["Sb", 0.6221, 0.8731, 0.4185], ["Sb", 0.8759, 0.6286, 0.4127], ["Ga", 0.9952, 0.2455, 0.3673], ["Ga", 0.2503, 0.9975, 0.3683], ["Ga", 0.0019, 0.7485, 0.3665], ["Ga", 0.2498, 0.4999, 0.3654], ["Ga", 0.5, 0.247, 0.3681], ["Ga", 0.7407, 0.9953, 0.3678], ["Ga", 0.4967, 0.7475, 0.3704], ["Ga", 0.7485, 0.5001, 0.3681], ["Sb", 0.125, 0.125, 0.3207], ["Sb", 0.375, 0.375, 0.3207], ["Sb", 0.125, 0.625, 0.3207], ["Sb", 0.375, 0.875, 0.3207], ["Sb", 0.625, 0.125, 0.3207], ["Sb", 0.875, 0.375, 0.3207], ["Sb", 0.625, 0.625, 0.3207], ["Sb", 0.875, 0.875, 0.3207], ["Ga", 0.0, 0.0, 0.2749], ["Ga", 0.25, 0.25, 0.2749], ["Ga", 0.0, 0.5, 0.2749], ["Ga", 0.25, 0.75, 0.2749], ["Ga", 0.5, 0.0, 0.2749], ["Ga", 0.75, 0.25, 0.2749], ["Ga", 0.5, 0.5, 0.2749], ["Ga", 0.75, 0.75, 0.2749], ["Sb", 0.125, 0.375, 0.2291], ["Sb", 0.375, 0.125, 0.2291], ["Sb", 0.125, 0.875, 0.2291], ["Sb", 0.375, 0.625, 0.2291], ["Sb", 0.625, 0.375, 0.2291], ["Sb", 0.875, 0.125, 0.2291], ["Sb", 0.625, 0.875, 0.2291], ["Sb", 0.875, 0.625, 0.2291], ["Ga", 0.0, 0.25, 0.1833], ["Ga", 0.25, 0.0, 0.1833], ["Ga", 0.0, 0.75, 0.1833], ["Ga", 0.25, 0.5, 0.1833], ["Ga", 0.5, 0.25, 0.1833], ["Ga", 0.75, 0.0, 0.1833], ["Ga", 0.5, 0.75, 0.1833], ["Ga", 0.75, 0.5, 0.1833], ["Sb", 0.125, 0.125, 0.1375], ["Sb", 0.375, 0.375, 0.1375], ["Sb", 0.125, 0.625, 0.1375], ["Sb", 0.375, 0.875, 0.1375], ["Sb", 0.625, 0.125, 0.1375], ["Sb", 0.875, 0.375, 0.1375], ["Sb", 0.625, 0.625, 0.1375], ["Sb", 0.875, 0.875, 0.1375], ["Ga", 0.9927, 0.0107, 0.0926], ["Ga", 0.2456, 0.2523, 0.089], ["Ga", 0.0035, 0.5006, 0.0904], ["Ga", 0.2557, 0.7463, 0.0888], ["Ga", 0.5017, 0.9949, 0.0924], ["Ga", 0.7496, 0.2488, 0.092], ["Ga", 0.4981, 0.5006, 0.0907], ["Ga", 0.7568, 0.7425, 0.0938], ["Sb", 0.1197, 0.3828, 0.0393], ["Sb", 0.365, 0.1089, 0.0473], ["Sb", 0.112, 0.8784, 0.0514], ["Sb", 0.3901, 0.6259, 0.0406], ["Sb", 0.6276, 0.3749, 0.0463], ["Sb", 0.8758, 0.1383, 0.0432], ["Sb", 0.6302, 0.8626, 0.051], ["Sb", 0.8781, 0.6257, 0.0452], ["Ga", 0.9497, 0.3063, 0.9939], ["Ga", 0.217, 0.0027, 0.001], ["Ga", 0.9619, 0.7911, 0.0029], ["Ga", 0.2318, 0.5341, 0.9968], ["Ga", 0.5043, 0.2304, 0.0112], ["Ga", 0.765, 0.9801, 0.0089], ["Ga", 0.5673, 0.7085, 0.9979], ["Ga", 0.7541, 0.5013, 0.9987], ["Ti", 0.1875, 0.6936, 0.7702], ["O", 0.4044, 0.7247, 0.8586], ["Ti", 0.7218, 0.541, 0.6937], ["O", 0.4828, 0.3135, 0.6405], ["Ti", 0.4016, 0.7345, 0.7014], ["O", 0.8555, 0.4102, 0.5749], ["O", 0.4093, 0.8056, 0.6534], ["Ti", 0.1077, 0.1605, 0.5214], ["O", 0.7194, 0.9256, 0.836], ["O", 0.8863, 0.3628, 0.468], ["O", 0.3764, 0.4467, 0.5493], ["O", 0.8603, 0.8886, 0.9818], ["Ti", 0.9262, 0.4571, 0.7505], ["Ti", 0.0761, 0.1316, 0.9373], ["O", 0.5411, 0.7497, 0.5342], ["O", 0.1348, 0.1248, 0.7102], ["O", 0.6173, 0.4837, 0.6646], ["Ti", 0.4568, 0.4564, 0.6543], ["Ti", 0.0587, 0.5929, 0.5413], ["Ti", 0.5531, 0.1551, 0.5436], ["Ti", 0.6366, 0.6385, 0.5272], ["O", 0.7643, 0.3253, 0.6475], ["O", 0.1603, 0.9181, 0.6791], ["Ti", 0.2164, 0.2611, 0.804], ["Ti", 0.4659, 0.7645, 0.8057], ["Ti", 0.5827, 0.1702, 0.7707], ["O", 0.1754, 0.5414, 0.5684], ["O", 0.1941, 0.7291, 0.6361], ["Ti", 0.2637, 0.043, 0.8637], ["O", 0.3116, 0.4746, 0.6378], ["O", 0.4318, 0.5269, 0.7943], ["Ti", 0.4806, 0.5443, 0.7445], ["Ti", 0.3063, 0.5573, 0.9047], ["O", 0.482, 0.5229, 0.6041], ["Ti", 0.8417, 0.321, 0.9094], ["O", 0.4244, 0.6175, 0.9303], ["O", 0.8548, 0.3397, 0.7848], ["O", 0.0513, 0.2268, 0.7909], ["Ti", 0.724, 0.8146, 0.6788], ["Ti", 0.1686, 0.7742, 0.9516], ["O", 0.8302, 0.8394, 0.7155], ["Ti", 0.9161, 0.7363, 0.7396], ["O", 0.0175, 0.7872, 0.9505], ["O", 0.3205, 0.2103, 0.6807], ["O", 0.5978, 0.081, 0.5009], ["O", 0.1774, 0.6744, 0.99], ["O", 0.1113, 0.7298, 0.8193], ["O", 0.6062, 0.7308, 0.8167], ["O", 0.2585, 0.7309, 0.716], ["O", 0.9674, 0.351, 0.8615], ["Ti", 0.6986, 0.3956, 0.7748], ["O", 0.002, 0.5924, 0.8716], ["Ti", 0.503, 0.7196, 0.9044], ["Ti", 0.2448, 0.047, 0.6839], ["Ti", 0.493, 0.3713, 0.8462], ["O", 0.3019, 0.7575, 0.797], ["Ti", 0.3155, 0.534, 0.5882], ["Ti", 0.8995, 0.6805, 0.6271], ["O", 0.7418, 0.4931, 0.8121], ["O", 0.8182, 0.5559, 0.6448], ["Ti", 0.6302, 0.2287, 0.6324], ["O", 0.4127, 0.9411, 0.5083], ["O", 0.6315, 0.054, 0.8941], ["O", 0.7965, 0.457, 0.896], ["Ti", 0.5231, 0.0185, 0.6926], ["O", 0.9183, 0.1999, 0.7134], ["O", 0.2423, 0.1216, 0.8188], ["Ti", 0.1292, 0.7781, 0.6828], ["O", 0.2786, 0.0674, 0.6315], ["O", 0.6341, 0.3623, 0.5933], ["O", 0.8602, 0.0197, 0.8899], ["Ti", 0.9129, 0.2464, 0.8204], ["O", 0.222, 0.5547, 0.7741], ["O", 0.7934, 0.7832, 0.6309], ["O", 0.3764, 0.9922, 0.7038], ["Ti", 0.7543, 0.443, 0.6099], ["O", 0.243, 0.4867, 0.9443], ["O", 0.9912, 0.7266, 0.6659], ["O", 0.9914, 0.5113, 0.7964], ["O", 0.8644, 0.1075, 0.8104], ["O", 0.3238, 0.8902, 0.5728], ["O", 0.6917, 0.2484, 0.7449], ["O", 0.0274, 0.3838, 0.725], ["O", 0.4355, 0.5983, 0.6896], ["Ti", 0.3551, 0.284, 0.7256], ["Ti", 0.3532, 0.2968, 0.5321], ["O", 0.23, 0.7101, 0.9073], ["Ti", 0.638, 0.9178, 0.9297], ["O", 0.6025, 0.9007, 0.6779], ["O", 0.3765, 0.3665, 0.4756], ["O", 0.8078, 0.2279, 0.8654], ["Ti", 0.0547, 0.2304, 0.734], ["O", 0.5874, 0.4678, 0.8645], ["Ti", 0.2933, 0.4832, 0.8188], ["O", 0.179, 0.1209, 0.8977], ["O", 0.6723, 0.5501, 0.5697], ["O", 0.5509, 0.5218, 0.5072], ["O", 0.507, 0.1962, 0.9597], ["Ti", 0.7863, 0.2519, 0.6989], ["O", 0.8047, 0.6804, 0.8539], ["O", 0.4498, 0.0851, 0.5816], ["Ti", 0.3112, 0.7909, 0.6143], ["O", 0.6483, 0.1552, 0.587], ["O", 0.3551, 0.6865, 0.5792], ["O", 0.8773, 0.5935, 0.729], ["O", 0.5579, 0.8646, 0.8812], ["O", 0.473, 0.7107, 0.7505], ["O", 0.6784, 0.6835, 0.6955], ["O", 0.1518, 0.1292, 0.9827], ["O", 0.2414, 0.8992, 0.9626], ["Ti", 0.2394, 0.7542, 0.8514], ["O", 0.6294, 0.6625, 0.8899], ["O", 0.7055, 0.1517, 0.6732], ["O", 0.5207, 0.2622, 0.88], ["O", 0.5122, 0.1221, 0.6524], ["O", 0.2123, 0.2622, 0.5036], ["Ti", 0.89, 0.339, 0.5273], ["O", 0.9675, 0.658, 0.5794], ["O", 0.1677, 0.3866, 0.8308], ["O", 0.6652, 0.0122, 0.9693], ["O", 0.9883, 0.4805, 0.5145], ["O", 0.7652, 0.2639, 0.5152], ["O", 0.4426, 0.1992, 0.7534], ["O", 0.4257, 0.4147, 0.7161], ["Ti", 0.5422, 0.4463, 0.5614], ["Ti", 0.5976, 0.1918, 0.9182], ["Ti", 0.9581, 0.7155, 0.843], ["O", 0.9933, 0.2411, 0.5407], ["O", 0.5892, 0.0516, 0.739], ["O", 0.6116, 0.1059, 0.8197], ["O", 0.8834, 0.8842, 0.4783], ["Ti", 0.5357, 0.9945, 0.847], ["Ti", 0.775, 0.0654, 0.851], ["O", 0.0696, 0.7459, 0.7368], ["O", 0.0131, 0.003, 0.9392], ["O", 0.3217, 0.7388, 0.4973], ["O", 0.4125, 0.0464, 0.8697], ["Ti", 0.6973, 0.788, 0.8552], ["O", 0.7189, 0.2633, 0.9329], ["O", 0.9695, 0.2497, 0.941], ["O", 0.3748, 0.457, 0.8698], ["O", 0.5461, 0.8013, 0.9525], ["O", 0.2225, 0.5776, 0.8541], ["O", 0.3515, 0.332, 0.8109], ["Ti", 0.0421, 0.4728, 0.8444], ["O", 0.5828, 0.3297, 0.8002], ["O", 0.1988, 0.0715, 0.5497], ["O", 0.963, 0.8285, 0.8764], ["O", 0.7567, 0.847, 0.9131], ["O", 0.0555, 0.0755, 0.4844], ["O", 0.226, 0.8985, 0.8609], ["O", 0.3218, 0.2578, 0.5839], ["O", 0.1055, 0.6656, 0.4978], ["O", 0.7907, 0.4125, 0.7205], ["O", 0.2182, 0.2881, 0.7496], ["Ti", 0.7163, 0.5416, 0.8632], ["Ti", 0.4011, 0.798, 0.5334], ["Ti", 0.3789, 0.1801, 0.6271], ["O", 0.4766, 0.9095, 0.807], ["O", 0.6568, 0.6013, 0.9807], ["Ti", 0.3415, 0.0352, 0.5481], ["O", 0.746, 0.6875, 0.4991], ["O", 0.3953, 0.1521, 0.5159], ["O", 0.9067, 0.7536, 0.7915], ["Ti", 0.9125, 0.9016, 0.9211], ["O", 0.5149, 0.303, 0.5376], ["O", 0.8499, 0.4049, 0.9733], ["O", 0.6235, 0.5101, 0.7448]]}, "structure_after_r2scan": {"lattice_angstrom": [[12.272, 0.0, 0.0], [0.0, 12.272, 0.0], [0.0, 0.0, 33.478]], "sites_fractional": [["Ga", 0.9747, 0.9818, 0.4528], ["Ga", 0.2723, 0.2807, 0.4487], ["Ga", 0.981, 0.4827, 0.4561], ["Ga", 0.2127, 0.7197, 0.4609], ["Ga", 0.5078, 0.0075, 0.4659], ["Ga", 0.7709, 0.2701, 0.4583], ["Ga", 0.477, 0.4751, 0.4592], ["Ga", 0.7959, 0.7849, 0.4584], ["Sb", 0.1216, 0.3805, 0.4092], ["Sb", 0.3803, 0.1209, 0.4146], ["Sb", 0.1262, 0.8724, 0.4138], ["Sb", 0.3637, 0.6175, 0.415], ["Sb", 0.625, 0.3758, 0.4144], ["Sb", 0.8637, 0.1235, 0.4111], ["Sb", 0.6248, 0.8727, 0.4186], ["Sb", 0.8798, 0.6305, 0.4121], ["Ga", 0.9956, 0.2452, 0.3669], ["Ga", 0.2516, 0.9987, 0.3677], ["Ga", 0.0053, 0.7509, 0.3661], ["Ga", 0.2502, 0.5002, 0.3646], ["Ga", 0.5018, 0.2484, 0.3675], ["Ga", 0.7406, 0.9956, 0.3672], ["Ga", 0.4974, 0.7486, 0.3701], ["Ga", 0.7507, 0.5024, 0.3677], ["Sb", 0.125, 0.125, 0.3207], ["Sb", 0.375, 0.375, 0.3207], ["Sb", 0.125, 0.625, 0.3207], ["Sb", 0.375, 0.875, 0.3207], ["Sb", 0.625, 0.125, 0.3207], ["Sb", 0.875, 0.375, 0.3207], ["Sb", 0.625, 0.625, 0.3207], ["Sb", 0.875, 0.875, 0.3207], ["Ga", 0.0, 0.0, 0.2749], ["Ga", 0.25, 0.25, 0.2749], ["Ga", 0.0, 0.5, 0.2749], ["Ga", 0.25, 0.75, 0.2749], ["Ga", 0.5, 0.0, 0.2749], ["Ga", 0.75, 0.25, 0.2749], ["Ga", 0.5, 0.5, 0.2749], ["Ga", 0.75, 0.75, 0.2749], ["Sb", 0.125, 0.375, 0.2291], ["Sb", 0.375, 0.125, 0.2291], ["Sb", 0.125, 0.875, 0.2291], ["Sb", 0.375, 0.625, 0.2291], ["Sb", 0.625, 0.375, 0.2291], ["Sb", 0.875, 0.125, 0.2291], ["Sb", 0.625, 0.875, 0.2291], ["Sb", 0.875, 0.625, 0.2291], ["Ga", 0.0, 0.25, 0.1833], ["Ga", 0.25, 0.0, 0.1833], ["Ga", 0.0, 0.75, 0.1833], ["Ga", 0.25, 0.5, 0.1833], ["Ga", 0.5, 0.25, 0.1833], ["Ga", 0.75, 0.0, 0.1833], ["Ga", 0.5, 0.75, 0.1833], ["Ga", 0.75, 0.5, 0.1833], ["Sb", 0.125, 0.125, 0.1375], ["Sb", 0.375, 0.375, 0.1375], ["Sb", 0.125, 0.625, 0.1375], ["Sb", 0.375, 0.875, 0.1375], ["Sb", 0.625, 0.125, 0.1375], ["Sb", 0.875, 0.375, 0.1375], ["Sb", 0.625, 0.625, 0.1375], ["Sb", 0.875, 0.875, 0.1375], ["Ga", 0.9928, 0.0118, 0.0922], ["Ga", 0.2446, 0.2537, 0.0887], ["Ga", 0.0036, 0.5017, 0.0896], ["Ga", 0.2553, 0.7472, 0.0888], ["Ga", 0.5012, 0.9956, 0.0921], ["Ga", 0.7488, 0.2501, 0.0915], ["Ga", 0.498, 0.5013, 0.0902], ["Ga", 0.7564, 0.7429, 0.0933], ["Sb", 0.1203, 0.3861, 0.037], ["Sb", 0.3658, 0.1114, 0.046], ["Sb", 0.1123, 0.8799, 0.0501], ["Sb", 0.3923, 0.6303, 0.0394], ["Sb", 0.6298, 0.3783, 0.0448], ["Sb", 0.8775, 0.1429, 0.042], ["Sb", 0.6321, 0.8654, 0.0496], ["Sb", 0.8787, 0.6283, 0.0435], ["Ga", 0.9495, 0.3103, 0.992], ["Ga", 0.2178, 0.0078, 0.001], ["Ga", 0.9619, 0.7956, 0.0017], ["Ga", 0.2342, 0.5402, 0.9956], ["Ga", 0.5061, 0.2335, 0.01], ["Ga", 0.7663, 0.9858, 0.008], ["Ga", 0.5699, 0.7128, 0.9966], ["Ga", 0.7538, 0.5049, 0.9966], ["Ti", 0.187, 0.7053, 0.7685], ["O", 0.4056, 0.738, 0.8565], ["Ti", 0.7235, 0.5494, 0.6907], ["O", 0.4857, 0.3186, 0.6374], ["Ti", 0.4024, 0.7411, 0.7], ["O", 0.8608, 0.4153, 0.5731], ["O", 0.4165, 0.8144, 0.6526], ["Ti", 0.1105, 0.1614, 0.5194], ["O", 0.7135, 0.9382, 0.8348], ["O", 0.8873, 0.3681, 0.4675], ["O", 0.3778, 0.4501, 0.5476], ["O", 0.8633, 0.8972, 0.9796], ["Ti", 0.9257, 0.4656, 0.7484], ["Ti", 0.0792, 0.1388, 0.9359], ["O", 0.5473, 0.7551, 0.5315], ["O", 0.1357, 0.135, 0.7084], ["O", 0.6177, 0.4914, 0.6626], ["Ti", 0.4592, 0.4615, 0.6518], ["Ti", 0.0609, 0.5973, 0.539], ["Ti", 0.5533, 0.1575, 0.5422], ["Ti", 0.642, 0.6423, 0.5257], ["O", 0.7644, 0.3347, 0.6462], ["O", 0.1611, 0.926, 0.6779], ["Ti", 0.2165, 0.2708, 0.8022], ["Ti", 0.4663, 0.7754, 0.8037], ["Ti", 0.5812, 0.1817, 0.7683], ["O", 0.1794, 0.5506, 0.5667], ["O", 0.2011, 0.7371, 0.6345], ["Ti", 0.2664, 0.0555, 0.8622], ["O", 0.314, 0.4788, 0.6354], ["O", 0.4304, 0.5314, 0.7916], ["Ti", 0.4808, 0.5509, 0.7422], ["Ti", 0.3057, 0.5685, 0.9031], ["O", 0.4854, 0.5282, 0.602], ["Ti", 0.8405, 0.3315, 0.9094], ["O", 0.4237, 0.6294, 0.9282], ["O", 0.8526, 0.3465, 0.7828], ["O", 0.0508, 0.2368, 0.7889], ["Ti", 0.7267, 0.8218, 0.6757], ["Ti", 0.1679, 0.7818, 0.9505], ["O", 0.8326, 0.8467, 0.712], ["Ti", 0.9159, 0.7458, 0.7384], ["O", 0.0162, 0.792, 0.9488], ["O", 0.3237, 0.2168, 0.6787], ["O", 0.6, 0.0825, 0.5003], ["O", 0.1793, 0.6805, 0.9879], ["O", 0.1124, 0.7418, 0.8177], ["O", 0.6063, 0.7407, 0.8154], ["O", 0.2592, 0.7395, 0.7146], ["O", 0.9665, 0.3588, 0.8601], ["Ti", 0.6987, 0.4062, 0.7724], ["O", 0.0039, 0.6017, 0.8699], ["Ti", 0.5046, 0.7308, 0.903], ["Ti", 0.2459, 0.0554, 0.6826], ["Ti", 0.4911, 0.3834, 0.8434], ["O", 0.3027, 0.7686, 0.795], ["Ti", 0.3186, 0.5399, 0.5863], ["Ti", 0.9015, 0.6877, 0.6243], ["O", 0.7439, 0.5044, 0.8093], ["O", 0.8206, 0.5629, 0.6427], ["Ti", 0.6328, 0.2357, 0.6305], ["O", 0.4144, 0.9432, 0.5059], ["O", 0.6315, 0.0657, 0.8926], ["O", 0.7941, 0.4656, 0.8931], ["Ti", 0.5227, 0.0246, 0.6907], ["O", 0.9188, 0.2081, 0.712], ["O", 0.2426, 0.131, 0.8166], ["Ti", 0.1316, 0.7859, 0.6805], ["O", 0.2789, 0.0728, 0.6302], ["O", 0.6388, 0.3683, 0.5909], ["O", 0.8578, 0.027, 0.8893], ["Ti", 0.9111, 0.2546, 0.8191], ["O", 0.2191, 0.5659, 0.7727], ["O", 0.7957, 0.7903, 0.6279], ["O", 0.376, 0.9995, 0.7029], ["Ti", 0.7581, 0.4509, 0.6067], ["O", 0.2419, 0.4972, 0.942], ["O", 0.9954, 0.7346, 0.6618], ["O", 0.9877, 0.5204, 0.7951], ["O", 0.866, 0.1154, 0.8095], ["O", 0.3321, 0.8946, 0.5715], ["O", 0.6881, 0.2608, 0.7414], ["O", 0.0285, 0.3937, 0.7233], ["O", 0.4333, 0.6048, 0.6876], ["Ti", 0.3544, 0.2924, 0.7233], ["Ti", 0.3544, 0.3009, 0.5295], ["O", 0.2307, 0.7219, 0.9052], ["Ti", 0.6382, 0.9275, 0.9285], ["O", 0.607, 0.9101, 0.6759], ["O", 0.3783, 0.3674, 0.4743], ["O", 0.8069, 0.2365, 0.8638], ["Ti", 0.0543, 0.2399, 0.7323], ["O", 0.5856, 0.4821, 0.8603], ["Ti", 0.291, 0.4938, 0.8172], ["O", 0.186, 0.1346, 0.897], ["O", 0.6763, 0.5554, 0.5687], ["O", 0.5543, 0.5247, 0.5064], ["O", 0.505, 0.2034, 0.9577], ["Ti", 0.7869, 0.2602, 0.6966], ["O", 0.8048, 0.6896, 0.8517], ["O", 0.4515, 0.0878, 0.58], ["Ti", 0.3196, 0.7969, 0.6131], ["O", 0.6496, 0.162, 0.5857], ["O", 0.3639, 0.6916, 0.5786], ["O", 0.8801, 0.6029, 0.7269], ["O", 0.5573, 0.8754, 0.88], ["O", 0.4741, 0.7169, 0.7487], ["O", 0.6788, 0.6917, 0.6927], ["O", 0.1482, 0.1328, 0.982], ["O", 0.239, 0.9074, 0.961], ["Ti", 0.2415, 0.7671, 0.8498], ["O", 0.6309, 0.6732, 0.8883], ["O", 0.7097, 0.1584, 0.671], ["O", 0.5189, 0.2752, 0.8775], ["O", 0.5149, 0.1278, 0.6509], ["O", 0.2155, 0.263, 0.5019], ["Ti", 0.8949, 0.3401, 0.5258], ["O", 0.9666, 0.6627, 0.5766], ["O", 0.1665, 0.3989, 0.8284], ["O", 0.6667, 0.0196, 0.9681], ["O", 0.9967, 0.4819, 0.5129], ["O", 0.772, 0.2641, 0.5141], ["O", 0.4398, 0.2077, 0.7523], ["O", 0.4294, 0.4202, 0.7133], ["Ti", 0.5439, 0.4495, 0.5593], ["Ti", 0.5939, 0.2027, 0.916], ["Ti", 0.9589, 0.7241, 0.8416], ["O", 0.9984, 0.2425, 0.5397], ["O", 0.5895, 0.0638, 0.7361], ["O", 0.6096, 0.1175, 0.8171], ["O", 0.8874, 0.8856, 0.4777], ["Ti", 0.5381, 0.0046, 0.8447], ["Ti", 0.7762, 0.077, 0.8509], ["O", 0.0687, 0.7548, 0.7344], ["O", 0.019, 0.008, 0.9343], ["O", 0.3257, 0.7379, 0.497], ["O", 0.4147, 0.0574, 0.8678], ["Ti", 0.6977, 0.7989, 0.8539], ["O", 0.7166, 0.272, 0.9307], ["O", 0.9699, 0.2536, 0.9387], ["O", 0.3738, 0.4677, 0.8677], ["O", 0.5493, 0.8086, 0.9508], ["O", 0.2254, 0.5911, 0.852], ["O", 0.3505, 0.3407, 0.8095], ["Ti", 0.0386, 0.4802, 0.8428], ["O", 0.5833, 0.34, 0.7978], ["O", 0.2006, 0.0677, 0.5465], ["O", 0.9616, 0.8359, 0.8749], ["O", 0.7557, 0.8548, 0.9114], ["O", 0.0588, 0.0843, 0.4805], ["O", 0.2276, 0.9116, 0.859], ["O", 0.3232, 0.2596, 0.5819], ["O", 0.1072, 0.671, 0.4962], ["O", 0.7919, 0.4228, 0.7186], ["O", 0.2186, 0.2976, 0.7479], ["Ti", 0.7162, 0.5529, 0.8606], ["Ti", 0.4063, 0.8005, 0.5318], ["Ti", 0.381, 0.1834, 0.6246], ["O", 0.4786, 0.92, 0.8045], ["O", 0.6574, 0.6059, 0.978], ["Ti", 0.3438, 0.0374, 0.545], ["O", 0.7526, 0.6868, 0.4979], ["O", 0.3993, 0.1556, 0.5142], ["O", 0.9065, 0.7647, 0.79], ["Ti", 0.914, 0.9076, 0.9209], ["O", 0.5167, 0.3067, 0.5358], ["O", 0.8507, 0.4088, 0.9692], ["O", 0.6241, 0.5198, 0.7423]]}, "definitions": "The barrier for holes is the channel's valence edge less the insulator's, and that for electrons is the insulator's conduction edge less the channel's. By our own rule, the glass's valence edge passes over one filled level for every 20 anions, which in oxides usually puts it 0.2 to 0.7 eV under the highest, and with nitrogen can put it further. Its conduction edge passes over up to as many empty levels that are spread over fewer than ten atoms.", "run_times": ["r²SCAN and HSE06 on the channel's crystal in our DFT code (8 atoms): 64 s on 16 vCPUs (AMD EPYC).", "melt, quench and vibrations of the glass with PET-MAD, 6 runs (105 atoms): 1,273 to 3,228 s each on 4 vCPUs (AMD EPYC, Intel Xeon).", "r²SCAN relaxation of the glass in our DFT code, 6 runs (105 atoms): 143 to 1,404 s each on 16 vCPUs (AMD EPYC, Intel Xeon).", "levels of the glass in our DFT code, once with HSE06 and twice with dielectric-dependent PBE0, 6 runs (105 atoms): 282 to 732 s each on 16 vCPUs (AMD EPYC).", "melt and quench of the insulator on the channel with PET-MAD, 10 runs (256 atoms): 1,123 to 1,910 s each on 16 vCPUs (AMD EPYC).", "r²SCAN relaxation of the stack in our DFT code, 10 runs (256 atoms): 368 to 821 s each on 16 vCPUs (AMD EPYC, Intel Xeon)."]}